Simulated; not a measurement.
{"formula": "BaCaPd4", "space_group": "F-43m", "property": "optical response and colour of a metal", "method": {"name": "r²SCAN", "program": "dft", "known_error": "In our tests on 21 metals, its reflectance near 633 nm missed the measured one by 4 percentage points in the median, but by 19 to 28 in copper, TiN and AuAl₂, and in an earlier test by 38 in VN."}, "notes": ["The spectrum is that of independent particles, without local fields or spin–orbit coupling. The free electrons' damping isn't calculated, but taken as 0.1 eV. The transitions between bands are smeared by 0.1 eV, and their lifetimes, which would smooth peaks and dips, are left out.", "A reflectance is a flat surface's at normal incidence, and the colour is that of its mirror reflection in daylight. They and ε are means over polarisations. The film is free-standing and has that mean ε, and the sunlight is AM1.5G. The sphere is far smaller than the wavelength, and a value for a range is a mean over photon energy. The dip is the lowest clear local minimum from 390 to 750 nm, and its place is only rough.", "The lowest plasmon is taken as the first energy at which ε₁ rises through zero with an ε₂ under 2, or under 5 if that zero is sharp. The strongest peak of energy loss can lie far higher. Over 8 eV ε₁ often grazes zero, so the plasmon can be many eV wide, and another zero could have counted. Its energy hasn't been tested against measurement."], "structure": {"cell": {"a": 7.856}, "sites": [["Ba", "4a", 0, 0, 0], ["Ca", "4c", 0.25, 0.25, 0.25], ["Pd", "16e", 0.6244, 0.6244, 0.6244]], "relaxed_in": "r²SCAN", "starting_structure": "a calculated one from the Alexandria database"}, "values": {"unscreened_plasma_energy_of_free_electrons_eV": 2.5, "lowest_plasmon_eV": 8.37, "interband_onset_eV": null, "reflectance_percent": {"450 nm": 42, "550 nm": 60, "633 nm": 56, "650 nm": 54}, "permittivity_at_633_nm": {"ε1": 3.7, "ε2": 27}, "dip_in_reflectance": {"wavelength_nm": 440, "reflectance_percent": 42}, "interband_ε2": {"0.5 eV": 27, "0.75 eV": 22, "1 eV": 24, "1.25 eV": 23, "1.5 eV": 31, "2 eV": 27, "3 eV": 12, "5 eV": 5.5}, "colour_CIELAB": {"L*": 81, "a*": -4, "b*": 15, "C*": 16}, "sunlight_absorbed_by_an_opaque_piece_percent": 47, "daylight_through_a_10_nm_film_percent": 24, "absorption_of_a_small_sphere_in_water_um2_per_um3": {"400 to 700 nm": 18, "700 to 1350 nm": 4.2}, "mean_interband_ε2_from_800_to_2500_nm": 24}, "ground_state": {"method": "r²SCAN", "program": "dft", "energy_above_hull_meV_per_atom": 47, "magnetic_order": "none"}, "notes_on_the_results": {"notes": ["The mean ε₁ first rises through zero at 0.35 eV, but with an ε₂ of 37 that is too damped to count as a plasmon. The lowest zero that is sharp, or has little loss, is the plasmon at 8.37 eV.", "Up to 8 eV, the mean ε₂ of the transitions between bands has local peaks of 28 at 0.5 eV and 31 at 1.5 eV. It is already over 1 at 0.3 eV, the lowest energy that is looked at, so no onset is given. A clear window, in which it stays under 1 just above the plasmon, is looked for only where the plasmon lies under 5 eV.", "The absorption of a small sphere of it in water has no strong, clear peak between 0.5 and 5 eV, but rises to 88 μm² per μm³ by 5 eV. The sphere's plasmon needs ε₁ near −3.5 and a small ε₂."]}, "run_times": {"this_property": ["r²SCAN single point with independent-particle optics (6 atoms, 8×8×8 k-mesh, 66 empty bands): 2.5 min on 4 vCPUs (AMD EPYC)."]}}